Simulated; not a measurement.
{"formula": "Zr3NbO", "space_group": "Pm-3m", "property": "electric field gradients and quadrupole couplings", "method": {"name": "r²SCAN", "program": "dft", "known_error": "In our tests on 74 crystals, 83 quadrupole couplings of various elements lay typically 10% from the measured ones, and within 25% four times in five, though small ones can be far off."}, "notes": ["The gradients are for atoms at rest. Vzz is the tensor's principal value of largest size. A coupling is the size of eQVzz/h, for the isotope's tabulated quadrupole moment Q (Stone, IAEA, INDC(NDS)-0833, 2021)."], "structure": {"cell": {"a": 4.487}, "sites": [["Zr", "3c", 0, 0.5, 0.5], ["Nb", "1a", 0, 0, 0], ["O", "1b", 0.5, 0.5, 0.5]], "relaxed_in": "r²SCAN", "starting_structure": "a calculated one from the Alexandria database"}, "values": {"sites": {"Zr": {"Vzz_1e21_V_per_m2": 1.64, "asymmetry": 0.0, "Vzz_axis": "along ⟨100⟩ (towards a neighbouring O)", "isotope": "91Zr", "quadrupole_coupling_size_MHz": 6.97, "highest_NQR_line_MHz": 2.09}, "Nb": {"Vzz_1e21_V_per_m2": 0.0}, "O": {"Vzz_1e21_V_per_m2": 0.0}}}, "ground_state": {"method": "r²SCAN", "program": "dft", "energy_above_hull_meV_per_atom": 96, "magnetic_order": "none"}, "notes_on_the_results": {"notes": ["Among the atoms of Zr, Vzz lies along 3 different directions."]}, "run_times": {"this_property": ["r²SCAN single point with electric field gradients, 2 runs (5 atoms): 8 s (2,048 k-points) and 14 s (4,394 k-points) on 4 vCPUs (AMD EPYC)."]}}